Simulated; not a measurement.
{"fragment": "Rh(cyclo[CH2CHCHCHCHCH])", "formula": "RhC6H7", "face": "Rh(111)", "about": "Part of a network of reactions for the thermal atomic layer deposition of Rh on itself. The slab was cut from the crystal at rev-vdW-DF2's lattice (a = 3.811 Å), and is 6.6 Å thick, with its lowest 50% of atoms held. In rev-vdW-DF2's tests of this slab with Cl, CO and an adatom, a finer k-mesh than the energies' moved an energy of adsorption by up to 0.01 eV (0.6%), a wider cell (where the site was the same) by 0.04 eV (2.1%), and more held layers by 0.06 eV (3.0%), where the percentages are of those energies' mean size. The clean slab has no moment in rev-vdW-DF2, but r²SCAN+rVV10 has a magnetic state that is 3 meV an atom lower, which isn't used.", "method": "Plane-wave PAW DFT. rev-vdW-DF2 made the structures and vibrations, from starts that learned potentials proposed, and r²SCAN+rVV10, optB88-vdW and RPBE are single points on those structures. optB88-vdW is close kin to rev-vdW-DF2, so their agreement shows little, and RPBE has no dispersion, so it binds large fragments too weakly. A star marks what is adsorbed. Each fragment is alone in its cell on a clean face, where a film that grows is crowded and rough. Energies are electronic, with no zero-point energy unless they say so. The slab is Rh64, with its lowest 32 atoms held, in a cell of 1.01 nm² by 25 Å, with a dipole correction. Its k-mesh is 2×2 shifted for structures and 3×3 shifted for energies, which are extrapolated from a Gaussian smearing of 0.2 eV. Each energy had a search for lower electronic states. rev-vdW-DF2's also tested for a magnet, and the other methods have spin only where it found one. Free molecules and solids were relaxed in rev-vdW-DF2 too, in cells and meshes of their own, and each method has one cutoff for them and the slab. Atoms count as bonded within 1.22 times the sum of their covalent radii plus 0.1 Å, and hollows of different stacking aren't told apart. Wavenumbers are with the slab held still, so by the reduced mass the stretch of a bond to one of its atoms is too low, by up to about half where that atom is much the lighter.", "search": "The learned potential PET-MAD relaxed 112 starts, which were made by docking it at random sites. It then tried 96 changes to the lowest. Another learned potential relaxed 144 more starts. DFT relaxed 6 of the proposed structures. Its state came from none of those searches' starts, but from a second search or a saddle's descent.", "known_errors": ["Against 9 binding energies of H, O and small molecules on Ru, Rh and Ir, derived from measurements, the mean absolute error was 0.33 eV (29% of the mean size) in rev-vdW-DF2, 0.49 (43%) in r²SCAN+rVV10, 0.33 (29%) in optB88-vdW and 0.29 (25%) in RPBE. In rev-vdW-DF2, all of them were too strong. RPBE's error is mostly that of NH₃ and two alkanes, which it binds too weakly or not at all. In rev-vdW-DF2, 7 differences between them of over 0.2 eV (0.61 on average) were 25% off, and 100% had the right sign. So rev-vdW-DF2 missed our pass mark (0.2 eV and 25%, with differences under 50% off and 85% right in sign). Trends between faces are barely tested. No measured case had a halogen, a precursor or a large ligand, or was on Mo or a compound.", "In all 26 whole reactions that were checked against tabulated enthalpies (of metal halides, carbonyls and RuO₄), all four methods put the way from the gaseous precursor to the film too far uphill, by a mean 1.6 to 1.9 eV a molecule (47% to 57% of the mean size). Their spread doesn't show this error, and how it's shared among the steps is unknown.", "A random 75 early fragments were searched again, about three times as hard and from another seed. In rev-vdW-DF2 that found a state over 0.1 eV lower (3% of a mean formation energy) in 6 of them, by at most 0.8 eV. The larger ones among them had had about 50 to 65 starts on PET-MAD, where later ones have 112."], "formation_energy_eV": {"reaction": "Rh(solid) + 6 CH4(g) → Rh(cyclo[CH2CHCHCHCHCH])* + 8.5 H2(g)", "rev-vdW-DF2": 5.64, "r²SCAN+rVV10": 6.16, "optB88-vdW": 5.62, "RPBE": 7.75, "range": "2.13 eV, 34% of their mean size (0.54 eV without RPBE)", "signs": "agree"}, "in_rev-vdW-DF2": {"bonded": "Rh to 3 Rh; C to 1 Rh (×3)", "bonds_to_the_slab_Å": {"Rh1–Rh(s)": [2.42, 2.58, 2.61], "C2–Rh(s)": [2.17], "C4–Rh(s)": [2.34], "C6–Rh(s)": [2.13]}, "own_bonds_Å": {"C2–C4": 1.44, "C4–C6": 1.45, "C6–C8": 1.52, "Rh1–C11": 2.1, "C8–C11": 1.51, "Rh1–C13": 2.15, "C2–C13": 1.47, "C11–C13": 1.42}, "bader_charge_e": -0.01, "bader_charges_e": {"Rh1": 0.14, "C2": -0.07, "C4": -0.11, "C6": -0.07, "C8": 0.04, "C11": -0.09, "C13": -0.07}, "work_function_eV": {"clean": 5.43, "with_it": 4.32}, "d_band_centre_of_the_bonded_atoms_when_clean_eV": -1.77, "largest_move_of_a_slab_atom_Å": 0.18, "wavenumbers_cm-1": "66 81 88 150 173 185 223 297 348 381 464 532 536 547 740 780 799 811 849 883 892 914 936 992 1087 1100 1130 1156 1259 1279 1338 1353 1364 1384 1431 2819 2852 2866 2973 2976 3016 3031", "poses_and_their_eV_above_it_on_the_structures_mesh": [["Rh to 3 Rh; C to 1 Rh (×3)", 0.0], ["Rh to 3 Rh; C to 1 Rh (×2)", 0.21], ["Rh to 3 Rh", 0.27], ["Rh to 3 Rh; C to 1 Rh", 0.47]], "structure_Å": "Rh1 0.00 0.00 1.96; C2 2.86 1.26 2.34; H3 3.84 0.81 2.54; C4 2.83 2.67 2.07; H5 3.80 3.20 2.11; C6 1.63 3.47 2.23; H7 1.84 4.52 2.47; C8 0.50 2.90 3.08; H9 -0.49 3.15 2.65; H10 0.52 3.44 4.05; C11 0.58 1.42 3.39; H12 0.00 1.11 4.28; C13 1.73 0.65 3.06; H14 1.98 -0.25 3.64; Rh(s) -1.34 -1.06 0.02; Rh(s) 1.43 -1.03 0.04; Rh(s) 0.03 1.37 -0.03; Rh(s) 2.78 1.30 0.17; Rh(s) 1.38 3.66 0.12"}, "run_times": ["a search for a fragment's poses with the learned potential PET-MAD (78 atoms): 429 s on 16 vCPUs (Intel Xeon).", "relaxations with a learned potential, and not DFT (78 atoms): 20 s on one shared H100.", "rev-vdW-DF2 relaxation of a slab, 7 runs (64 to 78 atoms): 27 to 1,774 s each on 16 vCPUs (AMD EPYC, Intel Xeon).", "rev-vdW-DF2 single point on a slab, with a search for lower electronic states, 3 runs (64 to 78 atoms): 18 to 965 s each on 16 vCPUs (AMD EPYC, Intel Xeon).", "r²SCAN+rVV10 single point on a slab, with a search for lower electronic states, 2 runs (64 to 78 atoms): 101 to 144 s each on 16 vCPUs (AMD EPYC).", "optB88-vdW single point on a slab, with a search for lower electronic states, 2 runs (64 to 78 atoms): 40 to 201 s each on 16 vCPUs (AMD EPYC, Intel Xeon).", "RPBE single point on a slab, with a search for lower electronic states, 2 runs (64 to 78 atoms): 29 to 149 s each on 16 vCPUs (AMD EPYC, Intel Xeon).", "rev-vdW-DF2 force constants of an adsorbate by finite differences in the DFT code, 3 runs (78 atoms): 326 to 707 s each on 16 vCPUs (AMD EPYC, Intel Xeon)."]}